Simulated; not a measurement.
{"formula": "Rb5ClF4", "space_group": "C2/m", "property": "relaxed structure and formation energy", "method": {"name": "r²SCAN+rVV10", "program": "dft"}, "notes": ["A learned potential took the relaxation's first steps, and DFT finished it. No distortion of lower symmetry was looked for, except any that an order of spins or orbitals brings, so the crystal may be unstable against one.", "The hull is built from a list of measured and predicted phases of these elements, in the same method. Most of those were relaxed by a learned potential and then loosely by DFT, which in a few left the potential's cell as it was.", "A label such as Rb1 counts that element's sites, in the structure's order.", "The formation energy is relative to bcc Rb, Cl₂ molecules and F₂ molecules.", "Our list of phases has no other structure of this formula, so none was compared.", "The gap of a halide in r²SCAN+rVV10 is typically 25 to 35% too narrow, by our tests."], "structure": {"cell": {"a": 13.457, "b": 4.077, "c": 10.074, "beta": 119.17}, "sites": [["Rb", "2a", 0, 0, 0], ["Rb", "4i", 0.2076, 0, 0.8233], ["Rb", "4i", 0.3836, 0, 0.6198], ["Cl", "2c", 0, 0, 0.5], ["F", "4i", 0.2033, 0, 0.2848], ["F", "4i", 0.4073, 0, 0.1004]], "relaxed_in": "r²SCAN+rVV10", "before_relaxation": {"source": "a calculated one from the Alexandria database", "space_group": "C2/m", "cell": {"a": 13.87, "b": 4.128, "c": 10.452, "beta": 119.23}, "sites": [["Rb", "2a", 0, 0, 0], ["Rb", "4i", 0.2087, 0, 0.821], ["Rb", "4i", 0.3886, 0, 0.6264], ["Cl", "2c", 0, 0, 0.5], ["F", "4i", 0.1987, 0, 0.2846], ["F", "4i", 0.4038, 0, 0.0975]]}}, "values": {"formation_energy_eV_per_atom": -2.756, "energy_above_hull_meV_per_atom": 33, "cohesive_energy_eV_per_atom": 3.66, "band_gap_eV": 5.62, "gap_is_direct": true, "least_direct_gap_eV": 5.62, "density_g_per_cm3": 3.71, "volume_Å3_per_atom": 24.13, "magnetic_order": "none", "dimensions_of_bonding": 3, "is_polar": false, "nearest_neighbours_Å": {"Rb–F": 2.75, "Rb–Cl": 3.09}, "neighbours": {"Rb1": "6 F (4 at 2.82 and 2 at 2.84 Å) [RbF₆ octahedron]", "Rb2": "5 F (1 at 2.78, 2 at 2.84 and 2 at 2.88 Å) and 1 Cl at 3.09 Å [RbF₅Cl octahedron, angles 86 to 97°]", "Rb3": "4 F (2 at 2.75, 1 at 2.85 and 1 at 3.05 Å) and 2 Cl at 3.15 Å [RbF₄Cl₂ octahedron, uneven bonds, angles 81 to 98°]", "Cl": "6 Rb (2 at 3.09 and 4 at 3.15 Å)", "F1": "6 Rb (2 at 2.75, 3 at 2.84 and 1 at 3.05 Å)", "F2": "6 Rb at 2.78 to 2.88 Å"}, "shortest_distances_of_other_pairs_Å": {"Rb–Rb": 3.76}, "lowest_mixture_of_other_formulas": [{"formula": "RbF", "space_group": "Fm-3m", "share_of_atoms": 0.8, "formation_energy_eV_per_atom": -2.916, "structure_is_from": "the Materials Project"}, {"formula": "RbCl", "space_group": "Pm-3m", "share_of_atoms": 0.2, "formation_energy_eV_per_atom": -2.282, "structure_is_from": "the Materials Project"}], "energy_above_that_mixture_meV_per_atom": 33}, "notes_on_the_results": {"notes": ["The RbCl in the mixture lies 5 meV per atom below its usual form, which is in space group Fm-3m (COD 9009736).", "The relaxed crystal is itself among the listed phases, one from Alexandria.", "No moments survive from a start with parallel spins.", "The band gap is direct, at Γ."], "on_the_method": {"known_error": "On compounds with a large volume per atom in our tests, it missed measured formation enthalpies by 0.06 eV per atom and volumes by 1.7% on average. Its competing phases and elements may have used any of our builds. Put on one zero, their energies agreed within 0.13 meV per atom in nine of ten, but about one magnetic run in fifty ended in another state."}}, "run_times": {"relaxation_and_ground_state": ["The learned potential PET-MAD, first guess at the structure, which DFT may not use (10 atoms): 9 s on 4 vCPUs (AMD EPYC).", "r²SCAN+rVV10 single point, 2 runs (10 atoms): 13 s (36 k-points, spin-polarised) and 20 s (144 k-points) on 4 vCPUs (Intel Xeon).", "r²SCAN+rVV10 relaxation (10 atoms, 36 k-points, 5 steps): 9 s on 16 vCPUs (Intel Xeon).", "r²SCAN+rVV10 single point with band energies (10 atoms, 48 k-points, bands at 83 k-points): 7 s on 16 vCPUs (Intel Xeon).", "r²SCAN+rVV10 single point with band energies (10 atoms, 48 k-points, bands at 10 k-points): 14 s on 4 vCPUs (Intel Xeon).", "Together these used 8.0 vCPU-minutes."]}}